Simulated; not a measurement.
{"formula": "Zr2FeCo", "space_group": "P4/mmm", "property": "orbital make-up of the electronic states", "method": {"name": "r²SCAN, with Löwdin's projections of the states", "program": "our DFT code", "known_error": "In our tests on 61 crystals, our DFT code and VASP agreed within 0.05 eV on a centre and 1 point on a share nine times in ten, but another choice of orbitals often changes a share by 10 to 60% of itself, and typically moves a centre by 0.1 eV, or by 0.3 for an early metal's d and 0.7 for a metal's p."}, "notes": ["Our DFT code projects the states on free atoms' orbitals, made orthogonal by Löwdin's method, and our own script averages over energy, so counts and shares are approximate.", "A shell's centre is the mean energy of the middle 80% of its filled states, over all its element's atoms, and its marks are the means around their 10% and 90% points. Its count includes its share of the bonds, so a formally empty shell has one too.", "Energies are from the Fermi level, and states are counted down to −12 eV, or −17 for Zr 4d. A shell may have gaps between its marks, so its centre is a mean and needn't be a level. Weight in a distant band can pull a mark far out, and the centre too.", "Densities of states are of both spins, and are converged to about 5%, except beside narrow peaks and in dips. Those at the Fermi level are averaged over about 0.1 eV, so beside a steep edge they take in its tail.", "The rest of the states lies in shells that aren't named, such as most elements' outer s, or in no orbital, as between the atoms. Most metals' empty p shells aren't projected on, so their neighbours' counts and shares take in part of that weight.", "The remaining notes are on the crystal's structure and ground state.", "r²SCAN puts the magnetic metals Cr, Fe and Co too low in energy beside many of their compounds, so one that has been made can seem unstable, most of all where that element is among its competing phases.", "r²SCAN can give a metal moments that are too large, or that the real one lacks, and can choose the wrong order."], "structure": {"cell": {"a": 3.201, "c": 6.404}, "sites": [["Zr", "2g", 0, 0, 0.2469], ["Fe", "1c", 0.5, 0.5, 0], ["Co", "1d", 0.5, 0.5, 0.5]], "relaxed_in": "r²SCAN", "starting_structure": "a guess, made by putting other elements into a known structure and scaling its cell"}, "values": {"filled_shells": {"Zr 4d": {"electrons_per_atom": 3.2, "centre_eV": -2.23, "lower_mark_eV": -3.9, "upper_mark_eV": -0.7}, "Fe 3d": {"electrons_per_atom": 6.9, "centre_eV": -1.57, "lower_mark_eV": -2.9, "upper_mark_eV": -0.5}, "Co 3d": {"electrons_per_atom": 7.8, "centre_eV": -2.26, "lower_mark_eV": -3.5, "upper_mark_eV": -1.1}}, "states_at_the_fermi_level_per_eV_per_atom": 0.5, "mean_states_per_eV_per_atom_in_ranges_from_the_fermi_level": {"−1.5 to 0 eV": 1.25, "−0.3 to 0 eV": 0.68, "0 to 0.3 eV": 0.49, "0 to 1.5 eV": 0.75}, "shares_at_the_fermi_level_percent": {"Zr 4d": 42, "Fe 3d": 23, "Co 3d": 11, "the rest": 24}, "states_at_the_fermi_level_per_eV_per_atom_of_its_element": {"Zr 4d": 0.41, "Fe 3d": 0.45, "Co 3d": 0.22}}, "ground_state": {"method": "r²SCAN", "program": "our DFT code", "energy_above_hull_meV_per_atom": 53, "magnetic_order": "ferromagnetic"}, "notes_on_the_results": {"notes": ["Within 1.5 eV of the Fermi level the density of states, per eV and atom and averaged over about 0.1 eV, is highest (2.04) at −1.30 eV. Within 1.5 eV of the Fermi level it is lowest (0.47) at +0.10 eV."]}, "run_times": {"this_property": ["Our DFT code, r²SCAN single point with density of states (4 atoms, 726 k-points, 4,000-point k-mesh for the density of states, spin-polarised): 55 s on 4 vCPUs (Intel Xeon)."]}}